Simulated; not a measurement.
{"formula": "Cu6NbVSe8", "space_group": "P-42m", "property": "refractive index and optical absorption", "method": {"name": "r²SCAN by independent particles, moved to HSE06's gap, without excitons, local fields, phonons or spin–orbit coupling", "program": "dft", "known_error": "In our tests on 54 crystals with direct gaps over 1.2 eV, it missed the refractive index measured below the gap by 3% on average, while Abbe numbers were about a quarter too high, and absorption near the edge was often only half the measured."}, "notes": ["The onsets share the error of HSE06's gap. In our tests on nine compounds of Cu with an early transition metal, HSE06 was usually too wide, by 0.3 eV on average, and in two such oxides of Ag it was within 0.25.", "The remaining notes are on the crystal's structure and ground state.", "r²SCAN puts Cu's and Ag's filled d levels too high, so such a compound's gap is typically 0.6 to 1.1 eV too narrow, and can close."], "values": {"refractive_index_at_long_wavelengths": 2.76, "electronic_permittivity": 7.62, "refractive_index_at_589_nm": 3.23, "refractive_index_at_589_nm_by_polarisation": {"across c": 3.24, "along c": 3.22}, "birefringence_at_long_wavelengths": 0.003, "birefringence_at_589_nm": 0.017, "abbe_number": null, "onset_of_direct_absorption_at_1_per_μm_eV": 2.29, "onset_above_band_gap_eV": 0.48, "onset_of_direct_absorption_at_10_per_μm_eV": 2.44, "direct_absorption_at_589_nm_per_μm": 0, "efficiency_of_an_ideal_solar_cell_0.5_μm_thick_by_direct_absorption_percent": 13.0}, "structure": {"cell": {"a": 5.624, "c": 11.238}, "sites": [["Cu", "2e", 0.5, 0, 0], ["Cu", "2f", 0.5, 0, 0.5], ["Cu", "2g", 0, 0, 0.2523], ["Nb", "1a", 0, 0, 0], ["V", "1c", 0, 0, 0.5], ["Se", "4n", 0.2414, 0.2414, 0.38], ["Se", "4n", 0.2509, 0.2509, 0.8738]], "relaxed_in": "r²SCAN", "starting_structure": "a calculated one from the Materials Project"}, "ground_state": {"method": "r²SCAN", "program": "dft", "energy_above_hull_meV_per_atom": 0, "magnetic_order": "none"}, "notes_on_the_results": {"notes": ["Every transition is moved up by 0.74 eV, which makes the least direct gap 2.10 eV, as in HSE06. The band gap in HSE06 is 1.81 eV, and without phonons nothing is absorbed between the two. The calculated cell is nearly 8 copies of a smaller one, whose bands it folds together, so the least direct gap here may be an indirect gap of that smaller cell.", "The transition across r²SCAN's least direct gap, at X in this cell's folded zone, is forbidden or nearly so: its Kane energy 2|p|²/m is under 0.01 eV. The first transition at that point whose mean Kane energy is 1 eV or more lies 1.66 eV higher.", "The polarisations' onsets lie close together: their spread, from where one reaches 1 per μm to where all do, is 0.01 eV.", "Up to 9 eV, the mean ε₂, smoothed by 0.1 eV, has peaks of 11 at 3.9 eV and 6.7 at 6.6 eV.", "The mean index rises by 0.5533 from 656 to 486 nm, for an Abbe number of 4.0, which doesn't count, since the crystal absorbs at or near those wavelengths.", "Sunlight (AM1.5G) offers 19.4 mA/cm² above the band gap of 1.81 eV, of which a film 500 nm thick on a mirror, with no reflection at its front, absorbs 9.5 by direct transitions. With only the radiative loss of a perfect absorber with that gap, a film's efficiency would be 13.0%."]}, "run_times": {"this_property": ["HSE06 single point with band energies (16 atoms, 75 k-points, bands at 6 k-points): 1.7 min on 16 vCPUs (AMD EPYC).", "r²SCAN single point with independent-particle optics, 2 runs (16 atoms, 75 k-points): 66 s (1 k-point for the optics, 34 empty bands) and 13 min (77 empty bands, k·p interpolation between the k-points) on 4 vCPUs (AMD EPYC).", "Together these used 83 vCPU-minutes."]}}